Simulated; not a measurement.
{"formula": "Ba4Zn3F14", "space_group": "P-62m", "property": "orbital make-up of the electronic states", "method": {"name": "r²SCAN, with Löwdin's projections of the states", "program": "our DFT code", "known_error": "In our tests on 61 crystals, our DFT code and VASP agreed within 0.05 eV on a centre and 1 point on a share nine times in ten, but another choice of orbitals often changes a share by 10 to 60% of itself, and typically moves a centre by 0.1 eV, or by 0.3 for an early metal's d and 0.7 for a metal's p."}, "notes": ["Our DFT code projects the states on free atoms' orbitals, made orthogonal by Löwdin's method, and our own script averages over energy, so counts and shares are approximate.", "A shell's centre is the mean energy of the middle 80% of its filled states, over all its element's atoms, and its marks are the means around their 10% and 90% points. Its count includes its share of the bonds, so a formally empty shell has one too.", "What a shell has below the lowest energy that is counted, as in the 2s bands of N, O and F, is left out, so its count can be short.", "In our tests against measurement (in arXiv:1505.05245 and arXiv:2007.11150), r²SCAN put the d states of Zn and Cd 1.6 to 3.2 eV too high.", "Energies are from the valence-band top, and states are counted down to −12 eV, or −17 for Ba 5p and Zn 3d. A shell may have gaps between its marks, so its centre is a mean and needn't be a level. Weight in a distant band can pull a mark far out, and the centre too.", "The shares of the highest filled and the lowest empty state are means over any states that are degenerate with them. Those within 0.3 eV can differ, since a flatter band nearby can outweigh that state.", "The empty d shell of Ba is projected on for the shares, and not for the counts.", "The d shell of Ba is wide enough to take in part of the neighbours' states, so its weight in the filled states can be too high.", "These states are calculated without spin–orbit coupling, which would split Ba 5p.", "The remaining notes are on the crystal's structure and ground state.", "The gap of a halide in r²SCAN is typically 25 to 35% too narrow, by our tests."], "caution": "Some of these results are doubtful; see the notes after them.", "structure": {"cell": {"a": 7.09, "c": 7.428}, "sites": [["Ba", "2c", "1/3", "2/3", 0], ["Ba", "2e", 0, 0, 0.2431], ["Zn", "3g", 0.4729, 0, 0.5], ["F", "2d", "1/3", "2/3", 0.5], ["F", "3f", 0.73, 0, 0], ["F", "3g", 0.7503, 0, 0.5], ["F", "6i", 0.3947, 0, 0.2477]], "relaxed_in": "r²SCAN", "starting_structure": "a guess, made by putting other elements into another crystal's structure, and relaxing or resizing it with learned potentials"}, "values": {"filled_shells": {"Ba 5p": {"electrons_per_atom": 5.9, "centre_eV": -8.92, "lower_mark_eV": -9.3, "upper_mark_eV": -7.3}, "Zn 3d": {"electrons_per_atom": 10.0, "centre_eV": -2.79, "lower_mark_eV": -4.1, "upper_mark_eV": -0.7}, "F 2p": {"electrons_per_atom": 5.8, "centre_eV": -1.86, "lower_mark_eV": -3.9, "upper_mark_eV": -0.8}}, "shares_within_0.3_eV_of_the_valence_band_top_percent": {"F 2p": 61, "Zn 3d": 37, "Ba 5d": 1, "the rest": 1}, "shares_within_0.3_eV_of_the_conduction_band_bottom_percent": {"F 2p": 8, "Ba 5d": 3, "the rest": 89}, "shares_of_the_highest_filled_state_percent": {"F 2p": 61, "Zn 3d": 38, "Ba 5d": 1, "the rest": 1}, "shares_of_the_lowest_empty_state_percent": {"F 2p": 7, "Ba 5d": 2, "the rest": 91}}, "ground_state": {"method": "r²SCAN", "program": "our DFT code", "energy_above_hull_meV_per_atom": 16, "magnetic_order": "none"}, "notes_on_the_results": {"notes": ["The highest energy at which Ba 5p holds most of the states is −8.37 eV, and the next band begins 3.55 eV above that.", "The rest of the states lies in shells that aren't named, such as most elements' outer s, or in no orbital, as between the atoms. At the conduction-band bottom it is so large that the named shells are a poor description. Most metals' empty p shells aren't projected on, so their neighbours' counts and shares take in part of that weight."]}, "run_times": {"this_property": ["Our DFT code, r²SCAN single point with density of states, 2 runs (21 atoms, 4×4×4 k-mesh, 648-point k-mesh for the density of states): 28 to 31 s each on 16 vCPUs (AMD EPYC).", "Of these, the runs added for the analysis of the shells (methods run: r²SCAN) used 8.3 vCPU-minutes.", "Of these, the runs added for the analysis of the band edges (methods run: r²SCAN) used 7.5 vCPU-minutes.", "A calculation may also rest on runs that weren't added for it."]}}